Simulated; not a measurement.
{"formula": "C20H24CdCl2N4O10", "space_group": "P-1", "property": "effective masses", "method": {"name": "r²SCAN+rVV10 without spin–orbit coupling or phonons, as the bare bands' conductivity masses, averaged over each edge's carriers at 300 K", "program": "The DFT code and BoltzTraP2 26.3.1"}, "notes": ["A carrier's mass is the harmonic mean over directions.", "The distance to the next band is the least at one k-point, among the states within 0.1 eV of the edge.", "Coordinates of k are in the reciprocal axes of the conventional cell.", "The remaining notes are on the crystal's structure and ground state.", "In a crystal of molecules, the gap in r²SCAN+rVV10 was typically 35 to 45% narrower than by G₀W₀ in our tests."], "caution": "Some of these results are doubtful; see the notes after them.", "values": {"electron_mass_mₑ": 1.5, "electron_masses_by_direction_mₑ": {"at 11° from a": 0.64, "at 24° from [1−1−1]": 4.5, "at 22° from the normal to the ab plane": 5.2}, "electron_density_of_states_mass_mₑ": 2.1, "effective_density_of_conduction_states_at_300_K_per_cm3": 7.6e+19, "conduction_bottom_at": "Γ", "distance_to_the_next_conduction_band_eV": 0.09, "hole_mass_mₑ": 3.5, "hole_masses_by_direction_mₑ": {"at 7° from a": 1.4, "at 15° from [01−1]": 9.8, "at 15° from [1−1−1]": 20}, "hole_density_of_states_mass_mₑ": 4.2, "effective_density_of_valence_states_at_300_K_per_cm3": 2.1e+20, "valence_top_at": "zone-boundary point k = (0, 0, 0.5)", "distance_to_the_next_valence_band_eV": 0.06}, "structure": {"cell": {"a": 6.998, "b": 9.335, "c": 9.578, "alpha": 79.94, "beta": 82.43, "gamma": 70.52}, "sites": [["N", "2i", 0.044, 0.1962, 0.0895], ["N", "2i", 0.2738, 0.1955, 0.455], ["H", "2i", -0.0122, 0.1688, 0.4648], ["H", "2i", 0.0427, 0.5631, 0.2198], ["H", "2i", 0.145, 0.0504, 0.5974], ["H", "2i", 0.0552, 0.3655, 0.5531], ["H", "2i", 0.1985, 0.0079, 0.4187], ["H", "2i", 0.2803, 0.2773, 0.6436], ["H", "2i", 0.2503, 0.5371, 0.7118], ["H", "2i", 0.3259, 0.1842, 0.9857], ["H", "2i", 0.3368, 0.4205, 0.0672], ["H", "2i", 0.2816, 0.4105, 0.4854], ["H", "2i", 0.4317, 0.663, 0.6237], ["H", "2i", 0.4465, 0.0712, 0.303], ["Cd", "1a", 0, 0, 0], ["C", "2i", 0.0439, 0.4582, 0.1852], ["C", "2i", 0.115, 0.7303, 0.8262], ["C", "2i", 0.1192, 0.5976, 0.7764], ["C", "2i", 0.144, 0.099, 0.4853], ["C", "2i", 0.2017, 0.249, 0.0533], ["C", "2i", 0.2076, 0.3803, 0.0993], ["C", "2i", 0.2206, 0.3204, 0.539], ["C", "2i", 0.281, 0.8023, 0.7902], ["C", "2i", 0.4304, 0.7544, 0.6792], ["C", "2i", 0.4295, 0.1672, 0.3586], ["O", "2i", 0.1054, 0.812, 0.2117], ["O", "2i", 0.2775, 0.9083, 0.8578], ["O", "2i", 0.3348, 0.6517, 0.3776], ["O", "2i", 0.4192, 0.8535, 0.2221], ["O", "2i", 0.4145, 0.6341, 0.1317], ["Cl", "2i", 0.3217, 0.7367, 0.2355]], "relaxed_in": "r²SCAN+rVV10", "starting_structure": "a measured one from the Crystallography Open Database"}, "ground_state": {"method": "r²SCAN+rVV10", "program": "dft", "energy_above_hull_meV_per_atom": 494, "magnetic_order": "none"}, "notes_on_the_results": {"notes": ["The remaining notes are on the crystal's structure and ground state.", "Its volume ends 8% smaller than in the measured structure from which it began. The calculation leaves out thermal and zero-point expansion."], "on_the_method": {"known_error": "We have no test on crystals of molecules or on bands as narrow as its holes', whose masses depend strongly on the functional, and whose real carriers often hop as small polarons."}}, "run_times": {"this_property": ["r²SCAN+rVV10 single point with band energies, 5 runs (61 atoms, 18 k-points): from 35 s (bands at 50 k-points) to 2.0 min (bands at 320 k-points) on 16 vCPUs (Intel Xeon), summing to 6.3 min.", "BoltzTraP2, band interpolation and Boltzmann transport (61 atoms, 4 bands, 576 irreducible k-points): 3 s on 4 vCPUs (AMD EPYC).", "Together these used 1.7 vCPU-hours."]}}